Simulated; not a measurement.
{"reaction": "Ti(C5Me5)(OMe)3 + NH3 → Ti(NH2)(OMe)3 + C5Me5H", "what": "Exchange of C5Me5 in trimethoxo(pentamethylcyclopentadienyl)titanium with NH3, in the gas", "ligands": {"C5Me5": "pentamethylcyclopentadienyl", "OMe": "methoxo", "NH2": "amido"}, "about": "Each species is calculated as one uncharged molecule in vacuum, in its lowest form found, whatever its form in a real solid, liquid or vapour. Molecules are chosen to fill series, and some have never been made.", "series": ["Exchange of X in Ti(OMe)3X with NH3, in the gas", "Exchange of C5Me5 in Ti(C5Me5)(OMe)3 with a co-reactant, in the gas"], "method": {"program": "The DFT code, in Gaussian basis sets, with all electrons and scalar relativity (X2C).", "structures": "Shapes, conformers and spins were searched with the learned potential OrbMol-v2. The lowest few of each spin were then relaxed in PBE0-D3(BJ), which also gave the harmonic vibrations. That used x2c-TZVPPall on C and H, and the energies' basis on other atoms.", "energies": "Single points on those structures, each with a search for lower electronic states, in x2c-TZVPPall (quadruple zeta from K on) with added diffuse functions, and with no counterpoise correction. Open shells are unrestricted, and so is a singlet where that lowers it. Each species has the spin that is lowest in ωB97M-V, which is the main method. ωB97M(2) is a double hybrid.", "CCSD(T)": "On restricted Hartree–Fock orbitals, in x2c-TZVPPall, plus MP2's change on going to x2c-QZVPPall with added diffuse functions. Hf to Hg instead have cc-pwCVTZ-PP and cc-pwCVQZ-PP, with core potentials. The valence is correlated, with any shells just under it, and the rest is frozen. It isn't extrapolated to a complete basis.", "thermal_terms": "An ideal gas at 1 bar, of rigid rotors with PBE0-D3(BJ)'s unscaled harmonic vibrations. The entropy of modes under about 100 cm⁻¹ is damped by Grimme's formula. Only one conformer counts, so entropies and free energies of floppy molecules are rough. All the methods share these terms, and the spin–orbit shift.", "charges_and_bond_orders": "Intrinsic charges and spin populations come from the DFT code's own form of intrinsic atomic orbitals, and bond orders are Wiberg–Mayer indices in similar orbitals.", "spin_orbit_coupling": "Only degenerate radicals' first-order lowering is counted, from their PBE0 orbitals, or for a free atom from the DFT code's built-in PBE atom."}, "check_against_measurements": "This reaction counts as unchecked, as the check had too few cases like it. On 30 measured exchange enthalpies (nearly all the mean, per ligand, of replacing all of a centre's halides, methyls or hydrides with HF or water), ωB97M-V is off by a mean of 5 kJ/mol (11%), and passes the marks that were set beforehand.", "check_of_the_search": "Of 139 random reactions that were searched again, with 2.5 times the effort and other random starts, 0 of 263 species and 2 of 32 saddles came out over 4 kJ/mol lower. The largest fall in a barrier was 41 kJ/mol (13%). The reaction enthalpies moved by a mean of 0.1 kJ/mol (0.04%). That leaves out 1 whose repeat hadn't ended.", "products_less_reactants": {"enthalpy_at_298_K_kJ_per_mol": {"ωB97M-V": 74.9, "PBE0-D3(BJ)": 73.8, "r²SCAN-D4": 72.7, "ωB97M(2)": 89.0, "CCSD(T)": 85.7}, "agreement": "The 5 values agree on its sign. They span 16 kJ/mol, or 22% of ωB97M-V's.", "its_parts_kJ_per_mol": {"ωB97M-V electronic energy": 78.9, "spin–orbit shift": 0.0, "PBE0-D3(BJ) zero-point energy": -1.9, "heating to 298 K": -2.1}, "PBE0-D3(BJ)_entropy_at_298_K_J_per_mol_K": 61, "ωB97M-V_Gibbs_energy_at_1_bar_kJ_per_mol": {"298 K": 57, "500 K": 44, "700 K": 32}, "D3(BJ)_dispersion's_part_of_PBE0's_value_kJ_per_mol": 31.9}, "barrier": {"path": "One step, in the reactant's spin, in which one molecule of the co-reactant binds to the centre, and passes a hydrogen to the leaving ligand's donor atom. No other mechanism was searched, and one may be faster. Any complex of the two reactants isn't calculated here. Where a Lewis acid meets a base such as NH3 or H2O, the barrier from their complex can be higher by 100 kJ/mol or more.", "search": "It's the lowest found in 40 tries with the learned potential OrbMol-v2, refined in PBE0-D3(BJ). Only the potential's own saddle, which lies close by, was followed downhill to both sides.", "check_against_measurements": "This kind of step is unchecked, as the check had no such case. A check on 9 measured activation energies (of β-hydride elimination from alkyls of B, Al and Ga, and of the decay of SiH4, Si2H6 and GeH4) missed its marks, as only 5 gave a saddle in PBE0. With ωB97M-V added for such saddles, 9 of the same cases give one, and ωB97M-V is off by a mean of 10 kJ/mol (6.3%), and most on Si2H6, whose saddle lies under its products. Its changes between like molecules are 83% off, and too few are clear for a verdict.", "from_the_separate_reactants_to_the_saddle_without_tunnelling": {"enthalpy_at_298_K_kJ_per_mol": {"ωB97M-V": 168.6, "PBE0-D3(BJ)": 139.8, "r²SCAN-D4": 136.1, "ωB97M(2)": 177.5}, "agreement": "The 4 values agree on its sign. They span 41 kJ/mol, or 25% of ωB97M-V's.", "its_parts_kJ_per_mol": {"ωB97M-V electronic energy": 180.8, "spin–orbit shift": 0.0, "PBE0-D3(BJ) zero-point energy": -11.0, "heating to 298 K": -1.2}, "PBE0-D3(BJ)_entropy_at_298_K_J_per_mol_K": -125, "ωB97M-V_Gibbs_energy_at_1_bar_kJ_per_mol": {"298 K": 206, "500 K": 236, "700 K": 266}, "D3(BJ)_dispersion's_part_of_PBE0's_value_kJ_per_mol": -0.2}, "saddle_in_PBE0-D3(BJ)": {"imaginary_wavenumber_cm⁻¹": 962, "breaking": [{"bond": "N–H", "length_Å": 1.24, "order": 0.51}, {"bond": "Ti–C", "length_Å": 4.02, "order": 0.0}], "forming": [{"bond": "C–H", "length_Å": 1.509, "order": 0.29}, {"bond": "Ti–N", "length_Å": 1.996, "order": 0.69}], "moving_hydrogen's_intrinsic_charge_e": 0.29, "centre's_intrinsic_charge_e": 1.48, "atoms_Å": "Ti 0.000 0.000 0.000; C 3.253 -3.195 -0.800; C 1.886 -3.259 -1.406; C 0.702 -3.695 -0.717; C 0.603 -3.869 0.761; C -0.285 -3.920 -1.666; C -1.702 -4.325 -1.434; C 0.278 -3.710 -2.967; C -0.491 -3.853 -4.239; C 1.612 -3.363 -2.816; C 2.603 -3.047 -3.883; H 3.916 -2.530 -1.360; H 3.217 -2.827 0.229; H 3.744 -4.175 -0.767; H -0.416 -4.107 1.071; H 1.245 -4.683 1.116; H 0.909 -2.972 1.309; H -1.954 -5.241 -1.979; H -1.901 -4.516 -0.378; H -2.417 -3.563 -1.771; H 0.119 -3.613 -5.111; H -0.862 -4.875 -4.378; H -1.372 -3.202 -4.271; H 2.150 -3.066 -4.875; H 3.434 -3.760 -3.893; H 3.053 -2.056 -3.751; C 2.322 -0.359 2.069; O 1.234 -0.365 1.206; H 3.195 -0.793 1.573; H 2.563 0.661 2.381; H 2.098 -0.956 2.957; C -2.413 -1.541 1.103; O -1.575 -0.697 0.372; H -2.752 -2.360 0.466; H -3.282 -0.981 1.457; H -1.885 -1.962 1.963; C -0.833 2.938 -0.342; O -0.110 1.748 -0.288; H -1.901 2.758 -0.184; H -0.476 3.630 0.425; H -0.700 3.408 -1.321; N 0.649 -0.843 -1.689; H 1.332 -1.858 -1.485; H 1.166 -0.255 -2.332; H -0.056 -1.346 -2.231"}}, "rates": {"method": "Transition-state theory for this one path, with no tunnelling or recrossing, for a free precursor molecule in 100 Pa of the co-reactant. It's capped where the step or its reverse would outrun the collisions of hard spheres 5 Å across. Where the two bind by over about 90 kJ/mol, most of the precursor can be held as their complex, and reacts more slowly than this. It's the forward rate alone, in the high-pressure limit, so a small molecule at a reactor's pressure can be far slower, and a surface far faster. The rates aren't checked against measurements, and an error of 10 kJ/mol changes one 8-fold at 300 °C. The methods share their entropies, whose error can be tenfold too, and isn't in the spread.", "200 °C": {"log10_of_the_rate_per_s": {"ωB97M-V": -15.6, "PBE0-D3(BJ)": -12.4, "r²SCAN-D4": -12.0, "ωB97M(2)": -16.6}, "spread_across_methods_in_powers_of_ten": 4.6, "in_ωB97M-V": {"set_by": "the saddle", "ΔH_kJ_per_mol": 169, "log10_of_the_prefactor_of_exp(−ΔH/RT)_per_s": 3.1}}, "300 °C": {"log10_of_the_rate_per_s": {"ωB97M-V": -12.4, "PBE0-D3(BJ)": -9.8, "r²SCAN-D4": -9.5, "ωB97M(2)": -13.2}, "spread_across_methods_in_powers_of_ten": 3.8, "in_ωB97M-V": {"set_by": "the saddle", "ΔH_kJ_per_mol": 170, "log10_of_the_prefactor_of_exp(−ΔH/RT)_per_s": 3.1}}, "400 °C": {"log10_of_the_rate_per_s": {"ωB97M-V": -10.2, "PBE0-D3(BJ)": -8.0, "r²SCAN-D4": -7.7, "ωB97M(2)": -10.9}, "spread_across_methods_in_powers_of_ten": 3.2, "in_ωB97M-V": {"set_by": "the saddle", "ΔH_kJ_per_mol": 171, "log10_of_the_prefactor_of_exp(−ΔH/RT)_per_s": 3.1}}}, "species": [{"species": "Ti(C5Me5)(OMe)3", "name": "trimethoxo(pentamethylcyclopentadienyl)titanium", "formula": "C13H24O3Ti", "spin": "singlet", "starts_relaxed": {"by the learned potential": 32, "by DFT, until clearly higher": 2}, "in_PBE0-D3(BJ)": {"bonds_to_the_centre": [{"ligand": "C5Me5", "count": 1, "binds": "by 5 of its 5 possible donor atoms", "distances_Å": {"Ti–C": [2.358, 2.367, 2.377, 2.389, 2.402]}, "sum_of_those_bonds'_orders": 1.1, "ligand's_intrinsic_charge_e": -0.28}, {"ligand": "OMe", "count": 1, "distances_Å": {"Ti–O": 1.815}, "bond_order": 0.94, "relaxed_force_constant_N_per_m": 290, "ligand's_intrinsic_charge_e": -0.38}, {"ligand": "OMe", "count": 1, "distances_Å": {"Ti–O": 1.796}, "bond_order": 0.98, "relaxed_force_constant_N_per_m": 346, "ligand's_intrinsic_charge_e": -0.36}, {"ligand": "OMe", "count": 1, "distances_Å": {"Ti–O": 1.844}, "bond_order": 0.87, "relaxed_force_constant_N_per_m": 297, "ligand's_intrinsic_charge_e": -0.41}], "angles_degrees": {"C5Me5–Ti–O": [110, 118, 119], "O–Ti–O": [101, 103, 105]}, "centre's_charge_e": {"intrinsic": 1.42, "Bader": 2.17}, "dipole_moment_D": 1.41, "highest_filled_level_eV": -6.17, "orbital_gap_eV": 5.64, "zero_point_energy_kJ_per_mol": 913.7, "entropy_at_298_K_J_per_mol_K": 678, "strongest_harmonic_infrared_bands_[cm⁻¹,km/mol]": [[589, 265], [1166, 206], [1188, 282], [1223, 304], [2993, 322]], "atoms_Å": "Ti 0.000 0.000 0.000; C 2.021 2.386 1.408; C 1.768 1.617 0.161; C 0.890 2.023 -0.877; C 0.081 3.274 -0.857; C 0.945 1.048 -1.901; C 0.250 1.075 -3.219; C 1.834 0.025 -1.482; C 2.190 -1.175 -2.292; C 2.348 0.383 -0.209; C 3.350 -0.378 0.591; H 2.470 3.357 1.180; H 2.701 1.854 2.073; H 1.089 2.557 1.949; H -0.403 3.409 0.112; H -0.696 3.267 -1.620; H 0.711 4.151 -1.034; H -0.343 0.173 -3.385; H 0.977 1.146 -4.032; H -0.417 1.932 -3.302; H 1.314 -1.610 -2.777; H 2.900 -0.913 -3.083; H 2.654 -1.951 -1.684; H 4.346 0.061 0.487; H 3.416 -1.416 0.268; H 3.103 -0.379 1.654; C -2.618 0.800 -1.266; O -1.590 -0.046 -0.874; H -2.407 1.266 -2.235; H -2.780 1.600 -0.534; H -3.550 0.233 -1.364; C 0.925 -2.877 0.786; O 0.245 -1.716 0.469; H 0.214 -3.670 1.039; H 1.590 -2.729 1.644; H 1.531 -3.228 -0.058; C -1.503 0.325 2.389; O -0.498 0.841 1.563; H -2.451 0.210 1.850; H -1.668 1.004 3.231; H -1.227 -0.658 2.788"}}, {"species": "NH3", "name": "ammonia", "formula": "H3N", "smiles": "N", "spin": "singlet"}, {"species": "Ti(NH2)(OMe)3", "name": "amidotrimethoxotitanium", "formula": "C3H11NO3Ti", "spin": "singlet", "starts_relaxed": {"by the learned potential": 32, "by DFT, until clearly higher": 3}, "in_PBE0-D3(BJ)": {"bonds_to_the_centre": [{"ligand": "NH2", "count": 1, "distances_Å": {"Ti–N": 1.893}, "bond_order": 1.03, "relaxed_force_constant_N_per_m": 325, "ligand's_intrinsic_charge_e": -0.36}, {"ligand": "OMe", "count": 3, "distances_Å": {"Ti–O": 1.789}, "bond_order": 0.97, "relaxed_force_constant_N_per_m": 341, "ligand's_intrinsic_charge_e": -0.37}], "angles_degrees": {"N–Ti–O": [109, 110], "O–Ti–O": [108, 114]}, "centre's_charge_e": {"intrinsic": 1.48, "Bader": 2.29}, "dipole_moment_D": 0.88, "highest_filled_level_eV": -7.05, "orbital_gap_eV": 6.4, "zero_point_energy_kJ_per_mol": 392.8, "entropy_at_298_K_J_per_mol_K": 493, "strongest_harmonic_infrared_bands_[cm⁻¹,km/mol]": [[627, 208], [1171, 263], [1194, 960], [3005, 306], [3075, 209]], "atoms_Å": "Ti 0.000 0.000 0.000; N 0.771 -0.791 -1.537; H 0.488 -0.600 -2.487; H 1.424 -1.560 -1.521; C 0.264 -1.419 2.698; O 0.067 -1.178 1.345; H -0.695 -1.523 3.216; H 0.825 -0.603 3.168; H 0.828 -2.347 2.834; C -2.633 1.536 -0.276; O -1.647 0.567 -0.409; H -3.387 1.221 0.454; H -2.208 2.490 0.054; H -3.133 1.695 -1.236; C 2.064 2.224 0.196; O 0.959 1.432 0.487; H 2.593 1.854 -0.689; H 1.752 3.256 0.008; H 2.761 2.228 1.041"}}, {"species": "C5Me5H", "name": "pentamethylcyclopentadiene", "formula": "C10H16", "smiles": "CC1=C(C)C(C)C(C)=C1C", "spin": "singlet"}], "run_times": ["search over shapes, conformers and spins, with the learned potential OrbMol-v2, 4 runs (4 to 41 atoms): 11 to 385 s each on 4 vCPUs (AMD EPYC).", "PBE0-D3(BJ) relaxations and vibrations, in the DFT code (41 atoms): 743 s on 16 vCPUs (AMD EPYC).", "single points in four functionals, with PBE0's charges and bond orders, in the DFT code, 2 runs (41 to 45 atoms): 327 to 502 s each on 16 vCPUs (AMD EPYC).", "PBE0-D3(BJ) relaxations and vibrations, in the DFT code (4 atoms): 7 s on 4 vCPUs (AMD EPYC).", "single points in four functionals, with PBE0's charges and bond orders, in the DFT code (4 atoms): 15 s on 4 vCPUs (AMD EPYC).", "PBE0-D3(BJ) relaxations and vibrations, in the DFT code, 2 runs (19 to 26 atoms): 76 to 376 s each on 8 vCPUs (AMD EPYC).", "single points in four functionals, with PBE0's charges and bond orders, in the DFT code, 2 runs (19 to 26 atoms): 93 to 106 s each on 8 vCPUs (AMD EPYC).", "CCSD(T) in a triple-zeta basis, and MP2 in a quadruple-zeta one, in the DFT code (41 atoms): 223 s on one H200.", "CCSD(T) in a triple-zeta basis, and MP2 in a quadruple-zeta one, in the DFT code (4 atoms): 3 s on 4 vCPUs (AMD EPYC).", "CCSD(T) in a triple-zeta basis, and MP2 in a quadruple-zeta one, in the DFT code (19 atoms): 481 s on 16 vCPUs (AMD EPYC).", "CCSD(T) in a triple-zeta basis, and MP2 in a quadruple-zeta one, in the DFT code (26 atoms): 394 s on 32 vCPUs (AMD EPYC).", "search for the saddle point, with the learned potential OrbMol-v2 (45 atoms): 2,976 s on 4 vCPUs (AMD EPYC).", "PBE0-D3(BJ) saddle search and vibrations, in the DFT code (45 atoms): 1,033 s on 16 vCPUs (AMD EPYC)."]}